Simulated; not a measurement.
{"reaction": "Nb(NtBu)(OH)3 → Nb(NtBu)(OH)2 + OH", "what": "Loss of OH from (tert-butylimido)trihydroxoniobium as a radical, in the gas", "ligands": {"NtBu": "tert-butylimido", "OH": "hydroxo"}, "about": "Each species is calculated as one uncharged molecule in vacuum, in its lowest form found, whatever its form in a real solid, liquid or vapour. Molecules are chosen to fill series, and some have never been made.", "series": ["Loss of OH from M(NtBu)(OH)3 as a radical, in the gas", "Loss of X from Nb(NtBu)X3 as a radical, in the gas"], "method": {"program": "The DFT code, in Gaussian basis sets, with all electrons and scalar relativity (X2C).", "structures": "Shapes, conformers and spins were searched with the learned potential OrbMol-v2. The lowest few of each spin were then relaxed in PBE0-D3(BJ), which also gave the harmonic vibrations. That used x2c-TZVPPall on C and H, and the energies' basis on other atoms.", "energies": "Single points on those structures, each with a search for lower electronic states, in x2c-TZVPPall (quadruple zeta from K on) with added diffuse functions, and with no counterpoise correction. Open shells are unrestricted, and so is a singlet where that lowers it. Each species has the spin that is lowest in ωB97M-V, which is the main method. ωB97M(2) is a double hybrid. Its second-order term can fail badly for a partly filled d shell, above all in the first row.", "CCSD(T)": "On restricted Hartree–Fock orbitals, in x2c-TZVPPall, plus MP2's change on going to x2c-QZVPPall with added diffuse functions. Hf to Hg instead have cc-pwCVTZ-PP and cc-pwCVQZ-PP, with core potentials. The valence is correlated, with any shells just under it, and the rest is frozen. It isn't extrapolated to a complete basis.", "thermal_terms": "An ideal gas at 1 bar, of rigid rotors with PBE0-D3(BJ)'s unscaled harmonic vibrations. The entropy of modes under about 100 cm⁻¹ is damped by Grimme's formula. Only one conformer counts, so entropies and free energies of floppy molecules are rough. All the methods share these terms, and the spin–orbit shift.", "charges_and_bond_orders": "Intrinsic charges and spin populations come from the DFT code's own form of intrinsic atomic orbitals, and bond orders are Wiberg–Mayer indices in similar orbitals.", "spin_orbit_coupling": "Its shift is that of self-consistent two-component PBE0, in a triple-zeta basis with spin–orbit core potentials on heavy atoms. A light degenerate radical has its first-order lowering instead, and a free F, Cl or Br atom has its hydride's shift plus that lowering (an atom's from the DFT code's built-in PBE atom)."}, "check_against_measurements": "This reaction counts as unchecked, as the check had too few cases like it. On 30 measured transition metals' bond enthalpies (nearly all to F, Cl or methyl, and none of them to Zr or Hf), ωB97M-V is off by a mean of 18 kJ/mol (4.8%), and passes the marks that were set beforehand.", "check_of_the_search": "Of 139 random reactions that were searched again, with 2.5 times the effort and other random starts, 0 of 263 species and 2 of 32 saddles came out over 4 kJ/mol lower. The largest fall in a barrier was 41 kJ/mol (13%). The reaction enthalpies moved by a mean of 0.1 kJ/mol (0.04%). That leaves out 1 whose repeat hadn't ended.", "products_less_reactants": {"enthalpy_at_298_K_kJ_per_mol": {"ωB97M-V": 488.8, "PBE0-D3(BJ)": 482.8, "r²SCAN-D4": 489.7, "ωB97M(2)": 493.0, "CCSD(T)": 489.5}, "agreement": "The 5 values agree on its sign. They span 10 kJ/mol, or 2% of ωB97M-V's.", "its_parts_kJ_per_mol": {"ωB97M-V electronic energy": 499.2, "spin–orbit shift": -0.9, "PBE0-D3(BJ) zero-point energy": -14.8, "heating to 298 K": 5.4}, "PBE0-D3(BJ)_entropy_at_298_K_J_per_mol_K": 181, "ωB97M-V_Gibbs_energy_at_1_bar_kJ_per_mol": {"298 K": 435, "500 K": 399, "700 K": 364}, "D3(BJ)_dispersion's_part_of_PBE0's_value_kJ_per_mol": 6.0}, "the_broken_bond_in_PBE0-D3(BJ)": {"ligand": "OH", "distances_Å": {"Nb–O": 1.913}, "bond_order": 0.9, "relaxed_force_constant_N_per_m": 352, "ligand's_intrinsic_charge_e": -0.41, "ligand's_Bader_charge_e": -0.61, "electronic_energy_to_part_the_unrelaxed_fragments_kJ_per_mol": 513, "their_relaxation_afterwards_kJ_per_mol": {"the rest": -19, "the ligand": -1}}, "ceilings_on_the_rate": {"method": "A rough ceiling, as no path was searched: the equilibrium constant, times the rate at which the two products would rejoin if every collision of hard spheres 5 Å across did so, and at most kT/h. A barrier to rejoining, a change of spin or the need to line up makes the real rate lower, perhaps by powers of ten. It's the forward rate alone, in the high-pressure limit, so a small molecule at a reactor's pressure can be far slower, and a surface far faster. The rates aren't checked against measurements, and an error of 10 kJ/mol changes one 8-fold at 300 °C. The methods share their entropies, whose error can be tenfold too, and isn't in the spread.", "200 °C": {"log10_of_the_rate_per_s": {"ωB97M-V": -34.6, "PBE0-D3(BJ)": -33.9, "r²SCAN-D4": -34.7, "ωB97M(2)": -35.0, "CCSD(T)": -34.6}, "spread_across_methods_in_powers_of_ten": 1.1, "in_ωB97M-V": {"set_by": "the products' parting", "ΔH_kJ_per_mol": 488, "log10_of_the_prefactor_of_exp(−ΔH/RT)_per_s": 19.3}}, "300 °C": {"log10_of_the_rate_per_s": {"ωB97M-V": -25.2, "PBE0-D3(BJ)": -24.7, "r²SCAN-D4": -25.3, "ωB97M(2)": -25.6, "CCSD(T)": -25.3}, "spread_across_methods_in_powers_of_ten": 0.9, "in_ωB97M-V": {"set_by": "the products' parting", "ΔH_kJ_per_mol": 488, "log10_of_the_prefactor_of_exp(−ΔH/RT)_per_s": 19.2}}, "400 °C": {"log10_of_the_rate_per_s": {"ωB97M-V": -18.7, "PBE0-D3(BJ)": -18.2, "r²SCAN-D4": -18.7, "ωB97M(2)": -19.0, "CCSD(T)": -18.7}, "spread_across_methods_in_powers_of_ten": 0.8, "in_ωB97M-V": {"set_by": "the products' parting", "ΔH_kJ_per_mol": 487, "log10_of_the_prefactor_of_exp(−ΔH/RT)_per_s": 19.1}}}, "species": [{"species": "Nb(NtBu)(OH)3", "name": "(tert-butylimido)trihydroxoniobium", "formula": "C4H12NNbO3", "spin": "singlet", "starts_relaxed": {"by the learned potential": 40, "by DFT, until clearly higher": 2}, "in_PBE0-D3(BJ)": {"bonds_to_the_centre": [{"ligand": "NtBu", "count": 1, "distances_Å": {"Nb–N": 1.743}, "bond_order": 2.09, "relaxed_force_constant_N_per_m": 736, "ligand's_intrinsic_charge_e": -0.39}, {"ligand": "OH", "count": 3, "distances_Å": {"Nb–O": 1.913}, "bond_order": 0.9, "relaxed_force_constant_N_per_m": 352, "ligand's_intrinsic_charge_e": -0.41}], "angles_degrees": {"N–Nb–O": [108, 109], "O–Nb–O": [110, 111]}, "centre's_charge_e": {"intrinsic": 1.62, "Bader": 2.62}, "dipole_moment_D": 3.31, "highest_filled_level_eV": -7.43, "orbital_gap_eV": 6.88, "zero_point_energy_kJ_per_mol": 436.5, "entropy_at_298_K_J_per_mol_K": 460, "strongest_harmonic_infrared_bands_[cm⁻¹,km/mol]": [[488, 258], [582, 203], [714, 233], [1332, 329], [3949, 373]], "atoms_Å": "Nb 0.000 0.000 0.000; C 3.135 2.354 -0.500; C 2.724 1.078 -1.232; C 3.801 0.009 -1.063; C 2.506 1.373 -2.714; N 1.496 0.594 -0.669; H 3.282 2.153 0.563; H 4.067 2.749 -0.909; H 2.362 3.118 -0.603; H 3.509 -0.909 -1.575; H 3.950 -0.217 -0.005; H 4.751 0.350 -1.480; H 1.730 2.129 -2.842; H 2.196 0.468 -3.240; H 3.426 1.741 -3.174; O -1.345 0.088 -1.358; H -1.256 0.398 -2.257; O -0.479 1.102 1.489; H -0.011 1.856 1.843; O 0.263 -1.810 0.559; H 1.059 -2.337 0.502"}}, {"species": "Nb(NtBu)(OH)2", "name": "(tert-butylimido)dihydroxoniobium", "formula": "C4H11NNbO2", "spin": "doublet", "⟨S²⟩_in_ωB97M-V": 0.754, "starts_relaxed": {"by the learned potential": 44, "by DFT, until clearly higher": 2}, "in_PBE0-D3(BJ)": {"bonds_to_the_centre": [{"ligand": "NtBu", "count": 1, "distances_Å": {"Nb–N": 1.747}, "bond_order": 2.11, "relaxed_force_constant_N_per_m": 698, "ligand's_intrinsic_charge_e": -0.39}, {"ligand": "OH", "count": 2, "distances_Å": {"Nb–O": 1.913}, "bond_order": 0.92, "relaxed_force_constant_N_per_m": 339, "ligand's_intrinsic_charge_e": -0.42}], "angles_degrees": {"N–Nb–O": [115, 116], "O–Nb–O": [124]}, "centre's_charge_e": {"intrinsic": 1.23, "Bader": 2.09}, "centre's_intrinsic_spin_population": 1.09, "dipole_moment_D": 1.33, "highest_filled_level_eV": -5.39, "orbital_gap_eV": 3.69, "zero_point_energy_kJ_per_mol": 399.1, "entropy_at_298_K_J_per_mol_K": 457, "strongest_harmonic_infrared_bands_[cm⁻¹,km/mol]": [[388, 192], [716, 159], [1316, 294], [3132, 133], [3956, 297]], "atoms_Å": "Nb 0.000 0.000 0.000; C 0.756 3.909 -0.100; C -0.429 3.092 -0.611; C -1.710 3.529 0.097; C -0.577 3.270 -2.120; N -0.184 1.707 -0.320; H 0.604 4.971 -0.306; H 0.874 3.776 0.976; H 1.677 3.588 -0.588; H -2.556 2.930 -0.245; H -1.924 4.581 -0.107; H -1.610 3.398 1.176; H 0.332 2.948 -2.630; H -1.411 2.673 -2.493; H -0.763 4.317 -2.371; O -0.655 -0.599 1.694; H -1.120 -0.209 2.432; O 0.173 -1.109 -1.548; H 0.144 -0.976 -2.493"}}, {"species": "OH", "name": "hydroxyl radical", "formula": "HO", "smiles": "[OH]", "spin": "doublet", "⟨S²⟩_in_ωB97M-V": 0.753}], "run_times": ["search over shapes, conformers and spins, with the learned potential OrbMol-v2, 3 runs (2 to 21 atoms): 14 to 161 s each on 4 vCPUs (AMD EPYC, Intel Xeon).", "PBE0-D3(BJ) relaxations and vibrations, in the DFT code, 2 runs (19 to 21 atoms): 323 to 664 s each on 8 vCPUs (AMD EPYC).", "single points in four functionals, with PBE0's charges and bond orders, in the DFT code, 2 runs (19 to 21 atoms): 226 to 334 s each on 8 vCPUs (AMD EPYC).", "PBE0-D3(BJ) relaxations and vibrations, in the DFT code (2 atoms): 5 s on 4 vCPUs (AMD EPYC).", "single points in four functionals, with PBE0's charges and bond orders, in the DFT code (2 atoms): 8 s on 4 vCPUs (AMD EPYC).", "PBE0 single points without and with spin–orbit coupling, in the DFT code, 2 runs (19 to 21 atoms): 18 to 140 s each on 8 vCPUs (AMD EPYC).", "CCSD(T) in a triple-zeta basis, and MP2 in a quadruple-zeta one, in the DFT code (21 atoms): 596 s on 32 vCPUs (AMD EPYC).", "CCSD(T) in a triple-zeta basis, and MP2 in a quadruple-zeta one, in the DFT code (19 atoms): 78 s on one H200.", "PBE0 single points without and with spin–orbit coupling, in the DFT code (2 atoms): 4 s on 4 vCPUs (AMD EPYC).", "CCSD(T) in a triple-zeta basis, and MP2 in a quadruple-zeta one, in the DFT code (2 atoms): 3 s on 4 vCPUs (AMD EPYC).", "PBE0-D3(BJ) single points of the two unrelaxed fragments, in the DFT code (19 atoms): 13 s on 8 vCPUs (AMD EPYC)."]}